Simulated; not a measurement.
{"series": "Wet etching by water, with 6 further water molecules: Si–NH₂, with NH₂ or OH on the centre", "what_changes": "the number of OH groups on the centre", "about": "These values are gathered from the members' own records, and the series may have further members that aren't given here. A pair of members is compared in the methods that have both. The methods disagree on it if two put it in opposite orders, each by more than any stated margin, and it's otherwise too close to tell if one is within that margin. Signs are counted likewise. A percentage is null where the mean size is within the margin. Agreement between methods doesn't show that they're right.", "quantities": [{"quantity": "the free-energy barrier at 25 °C, in kJ/mol, as the largest rise from the separate reactants, their complex or an intermediate", "methods_and_checks": ["Each cluster is a free molecule, whose name gives the bond that breaks after a dash, or as atoms 1 and 2 of its SMILES, and one step's rate isn't a film's etch rate. The functionals' values are def2-TZVPD single points by PySCF 2.15.1, in SMD water unless another continuum is named, on B3LYP-D4's structures, which a learned potential proposed, and with B3LYP-D4's vibrations. Any CCSD(T) is Psi4 1.11's DLPNO, with MP2's correction to the basis limit and ωB97M-V's solvation. The separate reactants are the cluster alone, and the etchant with its waters, each at 1 mol/L but for water, which is pure. Every method's barrier is along the path whose top is the lowest found by ωB97M-V, though it may start from a minimum beside that path, and every method's highest free energy is on that same path, which needn't be the lowest by the other methods. These calculations missed their check against measurements. ωB97M-V's barriers are 13 kJ/mol (17%) off on average for molecules in water, and order 49 of 53 clearly different pairs rightly, but its differences are about as far off as the measured ones are large. Against films' etch rates it's 27 kJ/mol (30%) off for Si, Ge and their compounds, and 44 (54%) too low for metals' oxides. It orders only 24 of 35 clear pairs of films rightly, and wrongly makes nitride faster than silica in dilute HF, and Ge slower than Si in H₂O₂."], "members": [{"member": "Si(NH₂)₃–NH₂", "note": "Associative.", "ωB97M-V": 71.0, "PBE0-D3(BJ)": 65.1, "r²SCAN-D4": 56.8, "LC-ωPBE-D3(BJ)": 63.8, "ωB97M-V in C-PCM": 86.9}, {"member": "Si(OH)₃–NH₂", "note": "Associative.", "ωB97M-V": 49.6, "PBE0-D3(BJ)": 39.5, "r²SCAN-D4": 32.0, "LC-ωPBE-D3(BJ)": 44.2, "ωB97M-V in C-PCM": 52.2}], "agreement": {"margin": 4.0, "all methods": {"on_each_member's_sign": {"agree": 2, "disagree": 0}, "on_each_pair's_order": {"agree": 1, "disagree": 0}}, "PBE0-D3(BJ) against ωB97M-V": {"on_each_member's_sign": {"agree": 2, "disagree": 0}, "on_each_pair's_order": {"agree": 1, "disagree": 0}, "mean_difference": -8.0, "mean_absolute_difference_as_percent_of_the_mean_size": 13.3, "mean_absolute_difference_in_changes_between_members_as_percent_of_their_mean_size": 19.6}, "r²SCAN-D4 against ωB97M-V": {"on_each_member's_sign": {"agree": 2, "disagree": 0}, "on_each_pair's_order": {"agree": 1, "disagree": 0}, "mean_difference": -15.9, "mean_absolute_difference_as_percent_of_the_mean_size": 26.4, "mean_absolute_difference_in_changes_between_members_as_percent_of_their_mean_size": 15.9}, "LC-ωPBE-D3(BJ) against ωB97M-V": {"on_each_member's_sign": {"agree": 2, "disagree": 0}, "on_each_pair's_order": {"agree": 1, "disagree": 0}, "mean_difference": -6.3, "mean_absolute_difference_as_percent_of_the_mean_size": 10.4, "mean_absolute_difference_in_changes_between_members_as_percent_of_their_mean_size": 8.4}, "ωB97M-V in C-PCM against ωB97M-V": {"on_each_member's_sign": {"agree": 2, "disagree": 0}, "on_each_pair's_order": {"agree": 1, "disagree": 0}, "mean_difference": 9.25, "mean_absolute_difference_as_percent_of_the_mean_size": 15.3, "mean_absolute_difference_in_changes_between_members_as_percent_of_their_mean_size": 62.1}}}, {"quantity": "the path's highest free energy above the separate reactants at 25 °C, in kJ/mol", "methods_and_checks": ["Each cluster is a free molecule, whose name gives the bond that breaks after a dash, or as atoms 1 and 2 of its SMILES, and one step's rate isn't a film's etch rate. The functionals' values are def2-TZVPD single points by PySCF 2.15.1, in SMD water unless another continuum is named, on B3LYP-D4's structures, which a learned potential proposed, and with B3LYP-D4's vibrations. Any CCSD(T) is Psi4 1.11's DLPNO, with MP2's correction to the basis limit and ωB97M-V's solvation. The separate reactants are the cluster alone, and the etchant with its waters, each at 1 mol/L but for water, which is pure. Every method's barrier is along the path whose top is the lowest found by ωB97M-V, though it may start from a minimum beside that path, and every method's highest free energy is on that same path, which needn't be the lowest by the other methods. These calculations missed their check against measurements. ωB97M-V's barriers are 13 kJ/mol (17%) off on average for molecules in water, and order 49 of 53 clearly different pairs rightly, but its differences are about as far off as the measured ones are large. Against films' etch rates it's 27 kJ/mol (30%) off for Si, Ge and their compounds, and 44 (54%) too low for metals' oxides. It orders only 24 of 35 clear pairs of films rightly, and wrongly makes nitride faster than silica in dilute HF, and Ge slower than Si in H₂O₂."], "members": [{"member": "Si(NH₂)₃–NH₂", "ωB97M-V": 71.0, "PBE0-D3(BJ)": 62.0, "r²SCAN-D4": 56.8, "LC-ωPBE-D3(BJ)": 63.8, "ωB97M-V in C-PCM": 86.9}, {"member": "Si(OH)₃–NH₂", "ωB97M-V": 49.6, "PBE0-D3(BJ)": 39.4, "r²SCAN-D4": 26.9, "LC-ωPBE-D3(BJ)": 44.2, "ωB97M-V in C-PCM": 52.2}], "agreement": {"margin": 4.0, "all methods": {"on_each_member's_sign": {"agree": 2, "disagree": 0}, "on_each_pair's_order": {"agree": 1, "disagree": 0}}, "PBE0-D3(BJ) against ωB97M-V": {"on_each_member's_sign": {"agree": 2, "disagree": 0}, "on_each_pair's_order": {"agree": 1, "disagree": 0}, "mean_difference": -9.6, "mean_absolute_difference_as_percent_of_the_mean_size": 15.9, "mean_absolute_difference_in_changes_between_members_as_percent_of_their_mean_size": 5.6}, "r²SCAN-D4 against ωB97M-V": {"on_each_member's_sign": {"agree": 2, "disagree": 0}, "on_each_pair's_order": {"agree": 1, "disagree": 0}, "mean_difference": -18.5, "mean_absolute_difference_as_percent_of_the_mean_size": 30.6, "mean_absolute_difference_in_changes_between_members_as_percent_of_their_mean_size": 39.7}, "LC-ωPBE-D3(BJ) against ωB97M-V": {"on_each_member's_sign": {"agree": 2, "disagree": 0}, "on_each_pair's_order": {"agree": 1, "disagree": 0}, "mean_difference": -6.3, "mean_absolute_difference_as_percent_of_the_mean_size": 10.4, "mean_absolute_difference_in_changes_between_members_as_percent_of_their_mean_size": 8.4}, "ωB97M-V in C-PCM against ωB97M-V": {"on_each_member's_sign": {"agree": 2, "disagree": 0}, "on_each_pair's_order": {"agree": 1, "disagree": 0}, "mean_difference": 9.25, "mean_absolute_difference_as_percent_of_the_mean_size": 15.3, "mean_absolute_difference_in_changes_between_members_as_percent_of_their_mean_size": 62.1}}}, {"quantity": "the free energy of the whole reaction with the neutral reagent, between separate molecules with no explicit water at 25 °C, in kJ/mol", "methods_and_checks": ["Each cluster is a free molecule, whose name gives the bond that breaks after a dash, or as atoms 1 and 2 of its SMILES, and one step's rate isn't a film's etch rate. The functionals' values are def2-TZVPD single points by PySCF 2.15.1, in SMD water unless another continuum is named, on B3LYP-D4's structures, which a learned potential proposed, and with B3LYP-D4's vibrations. Any CCSD(T) is Psi4 1.11's DLPNO, with MP2's correction to the basis limit and ωB97M-V's solvation. The separate reactants are the cluster alone, and the etchant with its waters, each at 1 mol/L but for water, which is pure.", "Against eight measured equilibria, ωB97M-V's net reactions are 28 kJ/mol (109%) too favourable for the four in which HF replaces a borate's OH, and 6 (47%) off on average for the rest."], "members": [{"member": "Si(NH₂)₃–NH₂", "ωB97M-V": -51.2, "PBE0-D3(BJ)": -48.8, "r²SCAN-D4": -53.6, "LC-ωPBE-D3(BJ)": -48.7, "CCSD(T)": -50.5, "ωB97M-V in C-PCM": -54.9}, {"member": "Si(OH)₃–NH₂", "ωB97M-V": -44.4, "PBE0-D3(BJ)": -42.2, "r²SCAN-D4": -47.3, "LC-ωPBE-D3(BJ)": -41.1, "CCSD(T)": -44.9, "ωB97M-V in C-PCM": -50.0}], "agreement": {"margin": 4.0, "all methods": {"on_each_member's_sign": {"agree": 2, "disagree": 0}, "on_each_pair's_order": {"agree": 1, "disagree": 0}}, "PBE0-D3(BJ) against ωB97M-V": {"on_each_member's_sign": {"agree": 2, "disagree": 0}, "on_each_pair's_order": {"agree": 1, "disagree": 0}, "mean_difference": 2.3, "mean_absolute_difference_as_percent_of_the_mean_size": 4.8, "mean_absolute_difference_in_changes_between_members_as_percent_of_their_mean_size": 2.9}, "r²SCAN-D4 against ωB97M-V": {"on_each_member's_sign": {"agree": 2, "disagree": 0}, "on_each_pair's_order": {"agree": 1, "disagree": 0}, "mean_difference": -2.65, "mean_absolute_difference_as_percent_of_the_mean_size": 5.5, "mean_absolute_difference_in_changes_between_members_as_percent_of_their_mean_size": 7.4}, "LC-ωPBE-D3(BJ) against ωB97M-V": {"on_each_member's_sign": {"agree": 2, "disagree": 0}, "on_each_pair's_order": {"agree": 1, "disagree": 0}, "mean_difference": 2.9, "mean_absolute_difference_as_percent_of_the_mean_size": 6.1, "mean_absolute_difference_in_changes_between_members_as_percent_of_their_mean_size": 11.8}, "CCSD(T) against ωB97M-V": {"on_each_member's_sign": {"agree": 2, "disagree": 0}, "on_each_pair's_order": {"agree": 1, "disagree": 0}, "mean_difference": 0.1, "mean_absolute_difference_as_percent_of_the_mean_size": 1.3, "mean_absolute_difference_in_changes_between_members_as_percent_of_their_mean_size": 17.6}, "ωB97M-V in C-PCM against ωB97M-V": {"on_each_member's_sign": {"agree": 2, "disagree": 0}, "on_each_pair's_order": {"agree": 1, "disagree": 0}, "mean_difference": -4.65, "mean_absolute_difference_as_percent_of_the_mean_size": 9.7, "mean_absolute_difference_in_changes_between_members_as_percent_of_their_mean_size": 27.9}}}]}